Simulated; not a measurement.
{"formula": "SrBi3O4Cl3", "space_group": "I4mm", "property": "orbital make-up of the electronic states", "method": {"name": "r²SCAN+rVV10, with Löwdin's projections of the states", "program": "our DFT code", "known_error": "In our tests on 61 crystals, our DFT code and VASP agreed within 0.05 eV on a centre and 1 point on a share nine times in ten, but another choice of orbitals often changes a share by 10 to 60% of itself, and typically moves a centre by 0.1 eV, or by 0.3 for an early metal's d and 0.7 for a metal's p."}, "notes": ["Our DFT code projects the states on free atoms' orbitals, made orthogonal by Löwdin's method, and our own script averages over energy, so counts and shares are approximate.", "A shell's centre is the mean energy of the middle 80% of its filled states, over all its element's atoms, and its marks are the means around their 10% and 90% points. Its count includes its share of the bonds, so a formally empty shell has one too.", "What a shell has below the lowest energy that is counted, as in the 2s bands of N, O and F, is left out, so its count can be short.", "Energies are from the valence-band top, and states are counted down to −12 eV, or −17 for Bi 6s. A shell may have gaps between its marks, so its centre is a mean and needn't be a level. Weight in a distant band can pull a mark far out, and the centre too.", "The shares of the highest filled and the lowest empty state are means over any states that are degenerate with them. Those within 0.3 eV can differ, since a flatter band nearby can outweigh that state.", "The rest of the states lies in shells that aren't named, such as most elements' outer s, or in no orbital, as between the atoms. Most metals' empty p shells aren't projected on, so their neighbours' counts and shares take in part of that weight.", "The empty d shell of Sr is projected on for the shares, and not for the counts.", "The d shell of Sr is wide enough to take in part of the neighbours' states, so its weight in the filled states can be too high.", "These states are calculated without spin–orbit coupling, which would split Bi 6p.", "The remaining notes are on the crystal's structure and ground state.", "With spin–orbit coupling a gap in r²SCAN+rVV10 is usually too narrow, so it needn't be nearer the real one than the gap without."], "caution": "The crystal's structure or ground state is in some doubt; see the notes after the results.", "values": {"filled_shells": {"Bi 6s": {"electrons_per_atom": 1.8, "centre_eV": -9.48, "lower_mark_eV": -11.6, "upper_mark_eV": -2.5}, "Bi 6p": {"electrons_per_atom": 1.4, "centre_eV": -4.47, "lower_mark_eV": -6.4, "upper_mark_eV": -1.9}, "O 2p": {"electrons_per_atom": 5.0, "centre_eV": -3.12, "lower_mark_eV": -6.8, "upper_mark_eV": -0.7}, "Cl 3p": {"electrons_per_atom": 5.6, "centre_eV": -3.05, "lower_mark_eV": -4.8, "upper_mark_eV": -2.1}}, "shares_within_0.3_eV_of_the_valence_band_top_percent": {"O 2p": 95, "Sr 4d": 3, "Cl 3p": 1, "the rest": 1}, "shares_within_0.3_eV_of_the_conduction_band_bottom_percent": {"Bi 6p": 71, "Bi 6s": 5, "O 2p": 4, "Cl 3p": 3, "Sr 4d": 1, "the rest": 15}, "shares_of_the_highest_filled_state_percent": {"O 2p": 96, "Sr 4d": 3}, "shares_of_the_lowest_empty_state_percent": {"Bi 6p": 74, "Bi 6s": 5, "Cl 3p": 2, "Sr 4d": 1, "O 2p": 1, "the rest": 17}}, "structure": {"cell": {"a": 3.923, "c": 26.856}, "sites": [["Sr", "2a", 0, 0, 0], ["Bi", "2a", 0, 0, 0.2617], ["Bi", "2a", 0, 0, 0.4076], ["Bi", "2a", 0, 0, 0.6693], ["O", "4b", 0, 0.5, 0.2176], ["O", "4b", 0, 0.5, 0.4438], ["Cl", "2a", 0, 0, 0.1251], ["Cl", "2a", 0, 0, 0.5485], ["Cl", "2a", 0, 0, 0.8173]], "relaxed_in": "r²SCAN+rVV10", "starting_structure": "a calculated one from the Materials Project"}, "ground_state": {"method": "r²SCAN+rVV10", "program": "our DFT code", "energy_above_hull_meV_per_atom": 23, "magnetic_order": "none"}, "notes_on_the_results": {"notes": ["The remaining notes are on the crystal's structure and ground state.", "At its size, the gap in r²SCAN+rVV10 is typically 20 to 40% too narrow, by our tests, and can be under half the real one."]}, "run_times": {"this_property": ["Our DFT code, r²SCAN+rVV10 single point with density of states, 2 runs (11 atoms, 8×8×8 k-mesh, 14×14×14 k-mesh for the density of states): 20 to 57 s each on 16 vCPUs.", "Of these, the runs added for the analysis of the shells (methods run: r²SCAN+rVV10) used 5.3 vCPU-minutes.", "Of these, the runs added for the analysis of the band edges (methods run: r²SCAN+rVV10) used 15 vCPU-minutes.", "A calculation may also rest on runs that weren't added for it."]}}